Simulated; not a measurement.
{"formula": "EuSn2I6", "space_group": "R-3m", "property": "effective masses", "method": {"name": "r²SCAN+rVV10 without spin–orbit coupling or phonons, as the bare bands' conductivity masses, averaged over each edge's carriers at 300 K", "program": "The DFT code and BoltzTraP2 26.3.1", "known_error": "We have no test on magnets or on bands as narrow as its holes', whose masses depend strongly on the functional, and whose real carriers often hop as small polarons."}, "notes": ["A carrier's mass is the harmonic mean over directions.", "The distance to the next band is the least at one k-point, among the states within 0.1 eV of the edge.", "A density-of-states mass is that of one band with both spins which would hold as many carriers.", "Spin–orbit coupling splits a degenerate valence top, and can make the holes' density-of-states mass lighter.", "The moments are held in their order, which a real crystal may have lost at 300 K. Another order, even of nearly the same energy, can halve or double a heavy mass.", "Values are capped at 50 mₑ. A heavier mass is only rough, and the interpolation's noise can make it far too light.", "r²SCAN+rVV10 puts europium's filled 4f states too high, so the holes here may be theirs where a real crystal's aren't.", "The remaining notes are on the crystal's structure and ground state.", "r²SCAN can make the volume of a compound of divalent Eu 5% too small.", "r²SCAN puts europium's filled 4f states too high, so the real gap may be much wider than r²SCAN's.", "The ground state's two gaps alone don't show whether spin–orbit coupling has inverted the bands.", "With spin–orbit coupling a gap in r²SCAN+rVV10 is usually too narrow, unless the bands are inverted, so it needn't be nearer the real one than the gap without.", "r²SCAN+rVV10 can choose the wrong magnetic order, or give one to a crystal that really has none."], "caution": "Some of these results are doubtful; see the notes after them.", "values": {"electron_mass_mₑ": 0.41, "electron_masses_by_direction_mₑ": {"in the ab plane": 0.28, "along c": 8.2}, "electron_density_of_states_mass_mₑ": 0.51, "effective_density_of_conduction_states_at_300_K_per_cm3": 9e+18, "conduction_bottom_at": "Γ", "distance_to_the_next_conduction_band_of_its_spin_eV": 0.09, "distance_to_the_conduction_bottom_of_the_other_spin_eV": 0.0, "hole_mass_mₑ": 15, "hole_masses_by_direction_mₑ": {"in the ab plane": 10, "along c": "over 50"}, "hole_density_of_states_mass_mₑ": 7.3, "effective_density_of_valence_states_at_300_K_per_cm3": 4.9e+20, "valence_top_at": "Γ", "distance_to_the_next_valence_band_of_its_spin_eV": 0.0, "distance_to_the_valence_top_of_the_other_spin_eV": 1.8}, "structure": {"cell": {"a": 4.53, "c": 63.237}, "sites": [["Eu", "3a", 0, 0, 0], ["Sn", "6c", 0, 0, 0.445], ["I", "6c", 0, 0, 0.0827], ["I", "6c", 0, 0, 0.1927], ["I", "6c", 0, 0, 0.3037]], "relaxed_in": "r²SCAN+rVV10", "starting_structure": "a calculated one, made by putting other elements into a structure from the Materials Project or the Crystallography Open Database and relaxing it with the learned potential PET-OMat"}, "ground_state": {"method": "r²SCAN+rVV10", "program": "dft", "energy_above_hull_meV_per_atom": 6, "magnetic_order": "ferromagnetic", "kind_of_order_is_decided_in_this_method": false}, "notes_on_the_results": {"notes": ["Spin–orbit coupling, which is left out, takes much of r²SCAN+rVV10's gap, so the real masses may be far from these, and even several times lighter.", "Holes, whose edge lies at Γ: 10.1 mₑ in the ab plane and over 16000 along c, with a harmonic mean of 15.1. Their density-of-states mass, that of one band with both spins which would hold as many carriers as all their valleys do, is 7.29 mₑ. Two bands of one spin meet at the edge, to within 5 meV. The other spin's edge lies about 1.80 eV lower.", "The gap of these bands, 0.36 eV, is well under HSE06's, 2.11, so a light band's mass is probably too light.", "The remaining notes are on the crystal's structure and ground state.", "The magnetic order is undecided, since the lowest states are too close to rank with confidence."]}, "run_times": {"this_property": ["r²SCAN+rVV10 single point with band energies, 7 runs (9 atoms, 128 k-points, spin-polarised): from 12 s (bands at 43 k-points) to 42 s (bands at 320 k-points) on 16 vCPUs (AMD EPYC), summing to 2.6 min.", "BoltzTraP2, band interpolation and Boltzmann transport (9 atoms, 11 bands, 173 irreducible k-points): 9 s on 4 vCPUs (AMD EPYC).", "Together these used 42 vCPU-minutes."]}}